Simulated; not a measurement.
{"formula": "BaAl2Te4", "space_group": "P4/nbm", "property": "point defect", "of": {"defect": "K on Ba's site"}, "method": {"name": "r²SCAN+rVV10 supercell at one k-point, searched from several starting structures in PBEsol, corrected for its size, and set against HSE06's band edges", "program": "VASP 6.6.1, with our DFT code for the band edges and the permittivity, and pydefect 0.10.1 for the correction", "known_error": "Twenty-four acceptors' levels were 0.26 eV from measured ones on average, and mostly too deep, and localised holes were up to 0.8 eV too deep; formation energies were 0.5 eV off for Schottky and Frenkel pairs, nearly all in halides, and a like calculation of neutral oxygen vacancies was 0.8 eV off."}, "notes": ["Charges from +1 to −1 were calculated, in a supercell of 56 atoms whose images lie 13.4 Å apart. There, at one mean-value k-point, away from Γ, VASP relaxed eight defect structures with PBEsol, and then, with r²SCAN+rVV10, the best at each charge that the defect held. A relaxation stops, often at its first step in the second functional, once it is predicted to gain under 4 meV more in the first or 8 meV in the second, and that gain is counted. One that runs out of steps may have up to 50 meV left. The size correction (after Kumagai and Oba) uses a static permittivity of 8.7 to 10.6 by axis.", "Only the nearest neighbours are listed, so longer bonds may be left out.", "The remaining notes are on the crystal's structure and ground state.", "The gap in r²SCAN+rVV10 is typically 20 to 30% too narrow, by our tests.", "With spin–orbit coupling a gap in r²SCAN+rVV10 is usually too narrow, so it needn't be nearer the real one than the gap without."], "caution": "Some of these results are doubtful; see the notes after them.", "values": {"host_band_gap_eV": 2.25, "stable_charges": [0, -1], "further_charges_may_be_stable": true, "transition_levels": [{"charges": "0/-1", "above_valence_band_eV": 0.17, "below_conduction_band_eV": 2.08}], "formation_energy_with_fermi_level_at_valence_band_top_eV": {"0": 0.86, "-1": 1.03}, "formation_energy_with_fermi_level_in_mid_gap_eV": -0.1, "growth_for_these_energies": {"favours_the_defect": "most", "chemical_potentials_from_elements_at_0_K_eV": {"K": -2.48, "Ba": -4.78}, "in_equilibrium_with": ["solid Al₂Te₃ from the Materials Project", "solid Al₂Te₅ from the Materials Project", "solid KAlTe₂ from the Materials Project"]}, "unpaired_electrons": {"0": 1, "-1": 0}}, "structure": {"origin_choice": 2, "cell": {"a": 8.551, "c": 6.709}, "sites": [["Ba", "2a", 0.25, 0.25, 0], ["Al", "2c", 0.75, 0.25, 0], ["Al", "2d", 0.75, 0.25, 0.5], ["Te", "8m", 0.0821, 0.9179, 0.2513]], "relaxed_in": "r²SCAN+rVV10", "starting_structure": "a measured one from the Crystallography Open Database"}, "ground_state": {"method": "r²SCAN+rVV10", "program": "our DFT code", "energy_above_hull_meV_per_atom": 0, "magnetic_order": "none"}, "notes_on_the_results": {"notes": ["Aligned by the mean electrostatic potential, HSE06's valence-band top lies 0.23 eV below r²SCAN+rVV10's, and its conduction-band bottom 0.10 eV above r²SCAN+rVV10's, whose gap is 1.93 eV with the supercell's settings. These values leave out spin–orbit coupling, which narrows the ground state's gap by 0.24 eV. Unless it is said below, a deep level stays put while those edges move, so its depth changes by that edge's shift.", "At the level (0/−1) the hole is localised on a single Te (one with 2 Al, 1 Ba and 1 K neighbours), though it is at the point of spreading. Its energy is taken from the orbital that it empties, in the distorted cell with that orbital filled, since r²SCAN would spread it out, and moves with the valence-band top from r²SCAN to HSE06. In our tests holes that spread this far over their neighbours came out 0.2 to 0.3 eV too deep in a cell of the usual size. So this acceptor may really be shallow. It isn't known whether the defect can turn positive, since no starting structure put a second hole into the first one's distortion.", "At a charge of −1, it has 8 Te at 3.60 Å and 4 Al at 4.26 Å, where Ba had 8 Te at 3.60 Å and 4 Al at 4.28 Å. At a charge of 0 the defect has the localised hole. 52% of its orbital is on one Te, with 6% on another Te, 4.3 Å away. The first Te's 2 bonds to Al, of 2.62 Å, lengthen by 0.13 Å, its bond to K, of 3.59 Å, lengthens by 0.31 Å, and its bond to Ba, of 3.59 Å, lengthens by 0.13 Å.", "The following capture's numbers are only for information, and aren't settled, since the carrier is loosely trapped, and in GaN such a one's emission came out 0.8 eV too low. At a charge of 0 the defect can capture an electron from the conduction-band bottom, which frees 2.08 eV. The atoms then move, by 3.4 amu^½ Å in mass-weighted distance, and give 0.40 eV to phonons, so the emission peaks at 1.68 eV. Of that relaxation, 0.08 eV is the correction for the cell's size, mostly for the ions' polarisation beyond it. The motion and its forces are only those within the cell. By the forces that set off that motion, the phonons' mean energy is 32 meV, and so the Huang–Rhys factor is 13. That makes the band 0.26 eV wide at half its height in the cold, and 0.36 eV at 300 K. The two states' parabolas cross 1.8 eV up, which is the classical barrier to capture without light. Any error in HSE06's gap passes into these energies.", "With the Fermi level less than 1.22 eV below the conduction-band bottom its energy is below zero, so it would form until it had pushed the Fermi level back."]}, "run_times": {"this_property": ["Our DFT code, r²SCAN single point, 2 runs (14 atoms): 11 s (24 k-points) and 13 s (72 k-points) on 4 vCPUs (AMD EPYC).", "Our DFT code, r²SCAN single point with band energies (14 atoms, 24 k-points, bands at 34 k-points): 9 s on 16 vCPUs (AMD EPYC).", "Our DFT code, r²SCAN single point with band energies, 2 runs (14 atoms): 11 s (54 k-points, bands at 4 k-points) and 12 s (24 k-points, bands at 11 k-points) on 4 vCPUs (AMD EPYC).", "Our DFT code, HSE06 single point with band energies (14 atoms, 36 k-points, bands at 1 k-point): 1.8 min on 16 vCPUs (Intel Xeon).", "Our DFT code, r²SCAN DFPT Γ-point phonons, permittivity and Born charges with their ground state (14 atoms, 36 k-points, further k-points of its own for the field's response): 14 min on 4 vCPUs (AMD EPYC 7R32).", "pydefect, finite-size charge corrections, 10 runs: 2 to 3 s each on 4 vCPUs (Intel Xeon), summing to 21 s.", "Its runs, timed or not, include those on the perfect crystal, and any on an element, but not those behind its hull of competing phases."]}}